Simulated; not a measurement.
{"formula": "RbFeP2O7", "space_group": "P2_1/c", "property": "surface energy and band edges", "of": {"face": "(0 0 1)", "termination": "half a plane of O, with half a plane of O at 0.21 Å and Rb at 0.52 Å beneath it as cut"}, "method": {"name": "r²SCAN+U (U = 2.5 eV on Fe) on a slab, with HSE06 for the band edges that are marked so", "program": "dft", "known_error": "Magnets with a gap are untested, and on ten faces of other crystals ionisation energies were on average 0.8 eV too low in r²SCAN and 0.4 eV off in HSE06, and up to 1.7 and 1.1 too low. No slab in those tests had a U."}, "notes": ["The slab was started in the crystal's magnetic order, and no other was tried at the face.", "The band edges are the crystal's own, and leave out the face's states in the gap.", "The moments are sizes, for each element's outermost atoms, however deep those lie. Each is within a sphere whose radius is about 0.4 of its atom's shortest bond, so a change in that bond at the face changes the value by that alone.", "The cut isn't flat, but goes round some atoms.", "The cut breaks 8.0 Rb–O (2.86 to 3.22 Å) and 5.3 Fe–O (1.96 to 2.01 Å) bonds per nm², for the two new faces together.", "With a U, the d or f electrons at a face may have several states, and no other was sought.", "The slab is bare and stoichiometric. A learned potential (PET-OMat) chose its cut and starting positions, from which r²SCAN+U relaxed it, with its middle held. A reconstruction may have been missed.", "The remaining notes are on the crystal's structure and ground state.", "In our tests on oxides, the gap in r²SCAN with a U missed measured ones by 0.5 eV on average, and was about as often too wide as too narrow.", "r²SCAN+U can choose the wrong magnetic order, or give one to a crystal that really has none."], "values": {"surface_energy_J_per_m2": 0.5, "ionisation_energy_eV": 7.75, "electron_affinity_eV": 4.88, "ionisation_energy_hse06_eV": 8.62, "electron_affinity_hse06_eV": 4.59, "gap_at_face_eV": 2.36, "filled_surface_states_above_valence_top_eV": 0.51, "tensile_surface_stress_averaged_over_directions_N_per_m": 1.0, "outer_atoms_move_out_from_slab_middle_A": {"O": 0.12}, "moment_within_spheres_of_topmost_atoms_μB": {"Fe": 3.91}, "their_moment_within_spheres_in_the_crystal_μB": {"Fe": 4.07}}, "structure": {"cell": {"a": 7.509, "b": 10.04, "c": 8.317, "beta": 105.71}, "sites": [["Rb", "4e", 0.185, 0.1862, 0.0498], ["Fe", "4e", 0.2373, 0.5996, 0.2595], ["P", "4e", 0.1326, 0.5952, 0.8318], ["P", "4e", 0.4347, 0.6333, 0.6871], ["O", "4e", 0.0036, 0.5039, 0.2731], ["O", "4e", 0.0859, 0.7347, 0.7607], ["O", "4e", 0.149, 0.5869, 0.0152], ["O", "4e", 0.3208, 0.6044, 0.5109], ["O", "4e", 0.3319, 0.5556, 0.8075], ["O", "4e", 0.371, 0.0761, 0.77], ["O", "4e", 0.444, 0.7201, 0.2369]], "relaxed_in": "r²SCAN+U (U = 2.5 eV on Fe)", "starting_structure": "a measured one from the Crystallography Open Database", "slab": {"atoms": 132, "thickness_A": 24.0, "surface_cell": {"a": 7.51, "b": 10.04, "gamma": 90.0}}}, "ground_state": {"method": "r²SCAN+U", "program": "dft", "energy_above_hull_meV_per_atom": 0, "magnetic_order": "antiferromagnetic"}, "run_times": {"this_property": ["The learned potential PET-OMat, first guess at the structure, which DFT may not use (44 atoms): 19 s on 4 vCPUs (AMD EPYC).", "The learned potential PET-OMat, screening and relaxations of candidate slabs, 4 runs: from 3.2 min (at most 96 atoms, 1 face) to 17 min (at most 200 atoms, 7 faces) on 16 vCPUs (AMD EPYC), summing to 33 min.", "r²SCAN+U relaxation in a fixed cell, 6 runs (spin-polarised, cell with vacuum): from 62 s (88 atoms, 4 k-points, 6 steps) to 6.0 min (132 atoms, 6 k-points, 9 steps) on 16 vCPUs, summing to 26 min.", "r²SCAN+U single point, 12 runs (spin-polarised): from 22 s (44 atoms, 18 k-points) to 3.1 min (132 atoms, 6 k-points, cell with vacuum) on 16 vCPUs (Intel Xeon), summing to 20 min.", "r²SCAN+U single point with band energies, 4 runs (spin-polarised): from 8 s (44 atoms, 12 k-points, bands at 1 k-point) to 7.7 min (132 atoms, 6 k-points, bands at 17 k-points, cell with vacuum) on 16 vCPUs, summing to 20 min.", "HSE06 single point with band energies (44 atoms, 12 k-points, bands at 2 k-points, spin-polarised): 75 s on 32 vCPUs (Intel Xeon).", "HSE06 single point, 3 runs (88 atoms, spin-polarised, cell with vacuum): from 2.8 min to 8.3 min (both of those: 4 k-points) on 16 vCPUs, summing to 17 min.", "Together these used 32 vCPU-hours.", "These runs were for 3 cuts of its faces together."]}}